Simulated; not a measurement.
{"formula": "ScZrCo2", "space_group": "P4/mmm", "property": "magnetocrystalline anisotropy and orbital moments", "method": {"name": "r²SCAN with spin–orbit coupling, in the projected form, by second variation, summed by tetrahedra, without the spins' canting", "program": "dft", "known_error": "On 20 ferromagnetic metals in our tests, given their measured structures and orders, it had the measured easy direction for 16 and the anisotropy constant within a factor of two for 10, but another order can reverse its sign. r²SCAN has no unique form for spins that can tilt. On 60 random magnets with small cells, in the DFT code but with smearing, older PAW data and coarser k-meshes, the spin–orbit part in its multicollinear form, which we trust less, differed from the projected form's by a median of 21%, and had the other sign for 6."}, "notes": ["The anisotropy field is 2K/M, the magnetic hardness is √(K/μ₀M²), and the bound on the energy product is for a coercivity as large as that field.", "The anisotropy is for 0 K, and includes the dipolar energy. We haven't tested the orbital moments against measurements.", "The remaining notes are on the crystal's structure and ground state.", "r²SCAN puts the magnetic metals Cr, Fe and Co too low in energy beside many of their compounds, so one that has been made can seem unstable, most of all where that element is among its competing phases.", "r²SCAN can give a metal moments that are too large, or that the real one lacks, and can choose the wrong order."], "structure": {"cell": {"a": 4.492, "c": 3.171}, "sites": [["Sc", "1a", 0, 0, 0], ["Zr", "1c", 0.5, 0.5, 0], ["Co", "2e", 0, 0.5, 0.5]], "relaxed_in": "r²SCAN", "starting_structure": "a calculated one from the Alexandria database"}, "values": {"anisotropy_constant_MJ_per_m3": 0.11, "anisotropy_energy_meV_per_magnetic_atom": 0.021, "easy_axis": "c", "direction_is_clear_of_the_k_point_error": true, "anisotropy_field_T": 1.2, "magnetic_hardness_parameter": 1.68, "bound_on_the_energy_product_kJ_per_m3": 9, "spin_magnetisation_T": 0.22, "orbital_moments_μB": {"spins along c": {"Sc": -0.01, "Zr": -0.011, "Co": 0.046}, "spins along a": {"Sc": -0.01, "Zr": -0.013, "Co": 0.046}}}, "ground_state": {"method": "r²SCAN", "program": "dft", "energy_above_hull_meV_per_atom": 5, "magnetic_order": "ferromagnetic"}, "notes_on_the_results": {"notes": ["Spin–orbit coupling is added to the collinear state by second variation. In r²SCAN the spin moments within atomic spheres are Sc −0.31, Zr −0.32, Co 1.32 μB. The magnetic atoms are taken to be those of Co.", "The easy axis is c. Spins at right angles to it, along a, cost 0.0211 meV per magnetic atom more, so K = 0.106 MJ/m³, to within about 0.027 from the k-points and how they are summed.", "In meV per magnetic atom, the energy along a less that along c is made of +0.0197 from spin–orbit coupling in second variation with smearing, +0.0015 from removing the smearing and −0.0001 from the dipolar fields between the atoms (without a sample's shape). Half the change in each element's spin–orbit energy is Sc −0.0033, Zr +0.0116, Co +0.0102. That splits what two elements cause together equally between them, and would add up to the first part if second order were exact.", "Orbital moments are means over a site's atoms, projected on orthogonalised (Löwdin) atomic orbitals, in second variation, and positive where parallel to the atom's spin.", "The dipolar part is summed over the spin density of the run without spin–orbit coupling. It leaves out each atom's field on itself, taking an atom to be all the points that lie nearest to it. With touching spheres as the atoms, it would be −0.0002 meV per magnetic atom, in place of −0.0001.", "In its projected form, r²SCAN sees the spin density only along the direction that is being tested, so a tilt of the spins away from that direction has no exchange field. Symmetry lets the spins cant when they lie along some of these directions. The projected form leaves out the energy of that canting, which can exceed the whole anisotropy, and reverse its sign.", "The finest k-mesh has 5,488 points. The directions' energies are summed on it by tetrahedra, which have no smearing but converge more slowly with the k-mesh. The density, the spin and orbital moments and the elements' shares have a Gaussian smearing of 0.1 eV. The PAW data and the cutoff, of 561 eV, are the defaults of the DFT code.", "The remaining notes are on the crystal's structure and ground state.", "The crystal lies 5 meV per atom above another structure of this formula, one from the Materials Project in space group Fm-3m."]}, "run_times": {"this_property": ["r²SCAN single point (4 atoms, 686 k-points, spin-polarised): 13 s on 4 vCPUs (Intel Xeon).", "NumPy and SciPy, dipolar sum over the spin density: 2 s on 4 vCPUs (Intel Xeon).", "r²SCAN single point with force-theorem magnetic anisotropy, continued from the converged state (4 atoms, 686 k-points, 5,488-point k-mesh for the non-self-consistent bands, spin-polarised): 1.7 min on 4 vCPUs (Intel Xeon).", "Together these used 7.8 vCPU-minutes."]}}